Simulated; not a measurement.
{"formula": "Ca9In3N2", "space_group": "P-3m1", "property": "electric field gradients and quadrupole couplings", "method": {"name": "r²SCAN", "program": "dft", "known_error": "In our tests on 74 crystals, none a known magnet or with a U, 83 quadrupole couplings lay typically 10% from the measured ones, but small ones can be far off, and in four salts with nearly degenerate d orbitals Fe's Mössbauer splittings were mostly 1.6 to 3 times too large."}, "notes": ["The gradients are for atoms at rest. Vzz is the tensor's principal value of largest size. A coupling is the size of eQVzz/h, for the isotope's tabulated quadrupole moment Q (Stone, IAEA, INDC(NDS)-0833, 2021). A site's number counts its element's sites in the structure's order.", "Spin–orbit coupling is left out, which can move the gradients at and beside In. In our tests it moved some heavy elements' by next to nothing, and Bi's in Bi₂Se₃ by over half.", "The remaining notes are on the crystal's structure and ground state.", "r²SCAN can choose the wrong magnetic order, or give one to a crystal that really has none."], "caution": "The crystal's structure or ground state is in some doubt; see the notes after the results.", "values": {"sites": {"Ca1": {"Vzz_1e21_V_per_m2": -8.11, "asymmetry": 0.0, "isotope": "43Ca", "quadrupole_coupling_size_MHz": 8.0, "highest_NQR_line_MHz": 1.71}, "Ca2": {"Vzz_1e21_V_per_m2": -3.82, "asymmetry": 0.05, "isotope": "43Ca", "quadrupole_coupling_size_MHz": 3.77, "highest_NQR_line_MHz": 0.807}, "In1": {"Vzz_1e21_V_per_m2": 6.62, "asymmetry": 0.2, "Vzz_axis": "at 47° to its shortest bond (to Ca)", "isotope": "115In", "quadrupole_coupling_size_MHz": 124, "highest_NQR_line_MHz": 20.5}, "In2": {"Vzz_1e21_V_per_m2": 8.7, "asymmetry": 0.03, "Vzz_axis": "at 50° to its shortest bond (to Ca)", "isotope": "115In", "quadrupole_coupling_size_MHz": 162, "highest_NQR_line_MHz": 27.1}, "N": {"Vzz_1e21_V_per_m2": -0.58, "asymmetry": 0.09, "isotope": "14N", "quadrupole_coupling_size_MHz": 0.288, "highest_NQR_line_MHz": 0.222}}}, "structure": {"cell": {"a": 7.056, "c": 8.683}, "sites": [["Ca", "3e", 0.5, 0, 0], ["Ca", "6i", 0.176, 0.824, 0.3195], ["In", "1a", 0, 0, 0], ["In", "2d", "1/3", "2/3", 0.6607], ["N", "2d", "1/3", "2/3", 0.1665]], "relaxed_in": "r²SCAN", "starting_structure": "a calculated one from the Alexandria database"}, "ground_state": {"method": "r²SCAN", "program": "dft", "energy_above_hull_meV_per_atom": 0, "magnetic_order": "antiferromagnetic"}, "notes_on_the_results": {"notes": ["By Löwdin's projections, In1's p orbital along the axis of Vzz holds 0.86 electrons, and the two across it 0.97 each on average; In2's p orbital along the axis of Vzz holds 0.85 electrons, and the two across it 0.99 each on average. These counts move charge from anions to cations, so they compare only between sites with like neighbours, and to about 0.03 electron. In our tests an imbalance of under 0.2 electron followed the gradient poorly.", "The gradients are those of the magnetic state, whose order, uneven filling of the orbitals or slight distortion can give a site a gradient or an asymmetry that the structure's symmetry forbids. Where it makes a site's atoms differ, the largest is given. Vzz runs from −8.11 to −6.62 at Ca1 and from −3.82 to −3.35 at Ca2. An NQR line leaves out the hyperfine field of that order, which would split it.", "The remaining notes are on the crystal's structure and ground state.", "In its magnetic order, a distortion strains the crystal by up to 2.9% and shifts atoms by up to 0.09 Å, which is averaged out in the structure that is given.", "In r²SCAN, a gap as narrow as this crystal's is often half the real one, or less."]}, "run_times": {"this_property": ["r²SCAN single point with electric field gradients (28 atoms, 60 k-points, spin-polarised): 1.8 min on 16 vCPUs (AMD EPYC).", "r²SCAN single point (28 atoms, 60 k-points, spin-polarised): 1.9 min on 16 vCPUs (AMD EPYC).", "Together these used 59 vCPU-minutes."]}}